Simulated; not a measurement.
{"formula": "C14H4Cl2N2O6", "space_group": "P2_1/c", "property": "spin–orbit splittings at the band edges", "method": {"name": "r²SCAN with spin–orbit coupling", "program": "dft", "known_error": "In our tests on 11 semiconductors with no atom heavier than tellurium, r²SCAN's split-off energies were typically 5% under the measured ones (in Carrier and Wei, arXiv:cond-mat/0403409), while its gaps are usually too narrow, and its spin splittings have had only one test against measurement (Sakano et al., arXiv:1205.3005)."}, "notes": ["The bands, and so the gap, were made self-consistent with spin–orbit coupling, with no atom moved.", "The crystal has an inversion, which with time reversal keeps every level twofold, so no band's spins are split.", "Coordinates of k are in the reciprocal axes of the conventional cell.", "The remaining notes are on the crystal's structure and ground state.", "In a crystal of molecules, the gap in r²SCAN+rVV10 was typically 35 to 45% narrower than by G₀W₀ in our tests."], "values": {"r²SCAN_gap_without_the_coupling_eV": 2.26, "r²SCAN_gap_with_the_coupling_eV": 2.26, "valence_top_at": "near k = (0.5, 0.42, 0)", "conduction_bottom_at": "Γ", "valence_spin_splitting_meV": 0, "valence_spin_splitting_coefficient_α_eV_Å": 0, "conduction_spin_splitting_meV": 0, "conduction_spin_splitting_coefficient_α_eV_Å": 0}, "structure": {"cell": {"a": 5.858, "b": 11.328, "c": 9.735, "beta": 95.28}, "sites": [["C", "4e", 0.0118, 0.1303, 0.4933], ["C", "4e", 0.0237, 0.2464, 0.9804], ["C", "4e", 0.1357, 0.5709, 0.9126], ["C", "4e", 0.1511, 0.0601, 0.4156], ["C", "4e", 0.1764, 0.1939, 0.8973], ["C", "4e", 0.3019, 0.1158, 0.3347], ["C", "4e", 0.3189, 0.2373, 0.3249], ["H", "4e", 0.1829, 0.0988, 0.8902], ["H", "4e", 0.4407, 0.2225, 0.7615], ["O", "4e", 0.2376, 0.6249, 0.8286], ["O", "4e", 0.3636, 0.5123, 0.184], ["O", "4e", 0.4114, 0.043, 0.1302], ["N", "4e", 0.4585, 0.0487, 0.2542], ["Cl", "4e", 0.1523, 0.6515, 0.4413]], "relaxed_in": "r²SCAN+rVV10", "starting_structure": "a measured one from the Crystallography Open Database"}, "ground_state": {"method": "r²SCAN+rVV10", "program": "dft", "energy_above_hull_meV_per_atom": 497, "magnetic_order": "none"}, "notes_on_the_results": {"notes": ["Without the coupling, neither edge is a threefold level that lies clear of the other bands, so no split-off energy is given.", "The remaining notes are on the crystal's structure and ground state.", "The crystal's relaxation began in space group P2_1 with 56 atoms in the primitive cell, and ended within 0.03 Å of the higher symmetry of space group P2_1/c."]}, "run_times": {"this_property": ["r²SCAN single point, 2 runs (56 atoms): 19 s (20 k-points) and 39 s (60 k-points) on 16 vCPUs (Intel Xeon).", "r²SCAN single point with band energies, 3 runs (56 atoms, 20 k-points): from 25 s (bands at 17 k-points) to 63 s (bands at 55 k-points) on 16 vCPUs (Intel Xeon), summing to 2.2 min.", "r²SCAN+SOC single point with band energies (56 atoms, 20 k-points, with a search for the band edges over many further k-points): 1.9 min on 16 vCPUs (Intel Xeon).", "Together these used 82 vCPU-minutes."]}}